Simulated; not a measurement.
{"formula": "YNi", "space_group": "Pnma", "property": "relaxed structure and ground state", "method": {"name": "LAK", "program": "VASP 6.6.1", "in_general": "The crystal is relaxed with density functional theory in VASP, a plane-wave PAW code, using LAK, a meta-GGA functional, with spin. DFT starts from a learned potential's guess (PET-MAD or PET-OMat) where that lies near the starting structure, and from the starting structure too where the guess goes far. A few collinear magnetic orders are tried wherever a moment survives, and the relaxation keeps the starting symmetry unless such an order lowers it. All this is at 0 K, for perfectly ordered crystals, without zero-point energy, spin–orbit coupling, a Hubbard U or long-range dispersion forces. VASP gives the energies, forces and stresses, and our own optimiser moves the atoms and the cell, with the stress corrected for the finite cutoff."}, "values": {"volume_Å3_per_atom": 21.17, "density_g_per_cm3": 5.79, "formation_energy_eV_per_atom": -0.263, "band_gap_eV": 0.0, "magnetic_order": "none"}, "structure": {"cell": {"a": 7.343, "b": 4.121, "c": 5.598}, "sites": [["Y", "4c", 0.1797, 0.25, 0.131], ["Ni", "4c", 0.0355, 0.25, 0.6169]], "relaxed_in": "LAK", "starting_structure": "a measured one from the Crystallography Open Database", "before_relaxation": {"space_group": "Pnma", "cell": {"a": 7.156, "b": 4.124, "c": 5.515}, "sites": [["Y", "4c", 0.1798, 0.25, 0.1325], ["Ni", "4c", 0.0357, 0.25, 0.6233]]}}, "measured": ["Measured at an unlisted temperature: a = 7.156 Å, b = 4.124 Å and c = 5.515 Å (Klepp and Parthé, Acta Crystallographica B 36, 3093, 1980; COD 2106095). The relaxed volume is 4.1% larger. In the measured cell, the relaxed fractional coordinates put every atom within 0.04 Å of its measured place."], "notes_on_the_results": {"notes": ["Relaxed YNi: space group Pnma, 8 atoms in the primitive cell, 21.17 Å³ per atom, 5.79 g/cm³", "Neighbours: Y has 7 Ni at 2.92 to 3.07 Å and 6 Y (4 at 3.63 and 2 at 3.65 Å). Ni has 2 Ni at 2.50 Å (111° apart) and 7 Y at 2.92 to 3.07 Å.", "Formation energy: −0.263 eV per atom, from hcp Y (space group P6_3/mmc, ferromagnetic in LAK, unlike the real metal) and ferromagnetic fcc Ni (space group Fm-3m).", "Magnetism: no moments. No lower state came from starting with parallel spins.", "Band gap (LAK): none, so it is a metal. The density of states at the Fermi level, averaged over about 0.1 eV, is 0.68 per eV per atom."]}, "run_times": {"this_calculation": ["VASP, LAK single point, 3 runs (8 atoms, light settings): from 5.2 min (144 k-points) to 51 min (144 k-points, spin-polarised) on 4 vCPUs (Intel Xeon), summing to 73 min.", "VASP, LAK single point (8 atoms, 280 k-points): 4.3 min on 16 vCPUs (AMD EPYC).", "The learned potential PET-OMat, finite-difference Hessian to precondition DFT's relaxation, 2 runs (8 atoms): 14 to 15 s each on 4 vCPUs (AMD EPYC).", "VASP, LAK relaxation, 2 runs (8 atoms): 13 min (120 k-points, 9 steps) and 18 min (280 k-points, 6 steps) on 16 vCPUs (AMD EPYC).", "VASP, LAK single point with band energies (8 atoms, 280 k-points, bands at 150 k-points): 9.5 min on 16 vCPUs (AMD EPYC).", "Together these used 17 vCPU-hours."]}}